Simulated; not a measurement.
{"formula": "Na2LiCdBr5", "space_group": "Cmc2_1", "property": "effective masses", "method": {"name": "r²SCAN+rVV10 without spin–orbit coupling or phonons, as the bare bands' conductivity masses, averaged over each edge's carriers at 300 K", "program": "The DFT code and BoltzTraP2 26.3.1", "known_error": "In our tests against HSE06 with spin–orbit coupling, r²SCAN's mean masses were 8% off for the electrons of 12 semiconductors and 13% off for the holes of nine, which were mostly too light."}, "notes": ["A carrier's mass is the harmonic mean over directions.", "The distance to the next band is the least at one k-point, among the states within 0.1 eV of the edge.", "Coordinates of k are in the reciprocal axes of the conventional cell.", "The remaining notes are on the crystal's structure and ground state.", "The gap of a halide in r²SCAN+rVV10 is typically 25 to 35% too narrow, by our tests."], "caution": "The crystal's structure or ground state is in some doubt; see the notes after the results.", "values": {"electron_mass_mₑ": 0.35, "electron_masses_by_direction_mₑ": {"along a": 0.31, "along c": 0.37, "along b": 0.39}, "electron_density_of_states_mass_mₑ": 0.34, "effective_density_of_conduction_states_at_300_K_per_cm3": 5.1e+18, "conduction_bottom_at": "Γ", "distance_to_the_next_conduction_band_eV": 0.74, "hole_mass_mₑ": 1.6, "hole_masses_by_direction_mₑ": {"along b": 0.93, "along a": 2.2, "along c": 2.8}, "hole_density_of_states_mass_mₑ": 3.4, "effective_density_of_valence_states_at_300_K_per_cm3": 1.6e+20, "valence_top_at": "zone-boundary point k = (0, 1, 0)", "distance_to_the_next_valence_band_eV": 0.0}, "structure": {"cell": {"a": 4.056, "b": 17.202, "c": 13.589}, "sites": [["Na", "4a", 0, 0.086, 0], ["Na", "4a", 0, 0.1232, 0.3368], ["Li", "4a", 0, 0.4387, 0.2232], ["Cd", "4a", 0, 0.2223, 0.6237], ["Br", "4a", 0, 0.0633, 0.6162], ["Br", "4a", 0, 0.2672, 0.9819], ["Br", "4a", 0, 0.2913, 0.2658], ["Br", "4a", 0, 0.3778, 0.6549], ["Br", "4a", 0, 0.5003, 0.386]], "relaxed_in": "r²SCAN+rVV10", "starting_structure": "a calculated one from the Alexandria database"}, "ground_state": {"method": "r²SCAN+rVV10", "program": "dft", "energy_above_hull_meV_per_atom": 37, "magnetic_order": "none"}, "notes_on_the_results": {"notes": ["The remaining notes are on the crystal's structure and ground state.", "The crystal's relaxation moved far from the starting structure."]}, "run_times": {"this_property": ["r²SCAN+rVV10 single point with band energies, 6 runs (18 atoms, 24 k-points): from 16 s (bands at 34 k-points) to 1.7 min (bands at 320 k-points) on 16 vCPUs (Intel Xeon), summing to 5.0 min.", "BoltzTraP2, band interpolation and Boltzmann transport (18 atoms, 12 bands, 547 irreducible k-points): 14 s on 4 vCPUs (AMD EPYC).", "Together these used 80 vCPU-minutes."]}}